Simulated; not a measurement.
{"formula": "Sr2Pd3InGe4", "space_group": "P-4m2", "property": "relaxed structure and formation energy", "method": {"name": "r²SCAN", "program": "dft", "known_error": "On alloys and other crystals with few anions or none in our tests, it missed measured formation enthalpies by 0.05 eV per atom and volumes by 1.5% on average. Its competing phases and elements may have used any of our builds. Put on one zero, their energies agreed within 0.13 meV per atom in nine of ten, but about one magnetic run in fifty ended in another state."}, "notes": ["A learned potential took the relaxation's first steps, and DFT finished it. No distortion of lower symmetry was looked for, except any that an order of spins or orbitals brings, so the crystal may be unstable against one.", "The hull is built from a list of measured and predicted phases of these elements, in the same method. Most of those were relaxed by a learned potential and then loosely by DFT, which in a few left the potential's cell as it was.", "In our tests the cohesive energies of 22 transition metals missed by 0.4 eV per atom on average, and a compound carries its elements' errors in proportion.", "The states at the Fermi level are averaged over about 0.1 eV.", "A label such as Pd1 counts that element's sites, in the structure's order.", "Our list of phases has no other structure of this formula, so none was compared."], "structure": {"cell": {"a": 4.375, "c": 10.807}, "sites": [["Sr", "2g", 0, 0.5, 0.2592], ["Pd", "1a", 0, 0, 0], ["Pd", "2g", 0, 0.5, 0.6199], ["In", "1b", 0.5, 0.5, 0], ["Ge", "1c", 0.5, 0.5, 0.5], ["Ge", "1d", 0, 0, 0.5], ["Ge", "2g", 0, 0.5, 0.8514]], "relaxed_in": "r²SCAN", "before_relaxation": {"source": "a calculated one from the Alexandria database", "space_group": "P-4m2", "cell": {"a": 4.397, "c": 10.981}, "sites": [["Sr", "2g", 0, 0.5, 0.2588], ["Pd", "1a", 0, 0, 0], ["Pd", "2g", 0, 0.5, 0.6218], ["In", "1b", 0.5, 0.5, 0], ["Ge", "1c", 0.5, 0.5, 0.5], ["Ge", "1d", 0, 0, 0.5], ["Ge", "2g", 0, 0.5, 0.8504]]}}, "values": {"formation_energy_eV_per_atom": -0.638, "energy_above_hull_meV_per_atom": 34, "cohesive_energy_eV_per_atom": 4.02, "band_gap_eV": 0.0, "states_at_fermi_level_per_eV_per_atom": 0.43, "unenhanced_sommerfeld_coefficient_mJ_per_K2_per_mol_of_atoms": 1.02, "density_g_per_cm3": 7.22, "volume_Å3_per_atom": 20.69, "magnetic_order": "none", "dimensions_of_bonding": 3, "is_polar": false, "nearest_neighbours_Å": {"Pd–Ge": 2.5, "In–Ge": 2.71, "Sr–Ge": 3.32}, "neighbours": {"Sr": "8 Ge (4 at 3.32 and 4 at 3.40 Å), 6 Pd (4 at 3.36 and 2 at 3.55 Å) and 2 In at 3.55 Å", "Pd1": "4 Ge at 2.71 Å, 4 In at 3.09 Å and 4 Sr at 3.55 Å", "Pd2": "5 Ge (1 at 2.50 and 4 at 2.54 Å) and 4 Sr at 3.36 Å", "In": "4 Ge at 2.71 Å, 4 Pd at 3.09 Å and 4 Sr at 3.55 Å", "Ge1 and Ge2": "4 Pd at 2.54 Å, 4 Ge at 3.09 Å and 4 Sr at 3.40 Å", "Ge3": "3 Pd (1 at 2.50 and 2 at 2.71 Å), 2 In at 2.71 Å and 4 Sr at 3.32 Å"}, "lowest_mixture_of_other_formulas": [{"formula": "SrPd2Ge2", "space_group": "I4/mmm", "share_of_atoms": 0.375, "formation_energy_eV_per_atom": -0.731, "structure_is_from": "the Materials Project"}, {"formula": "Sr2PdGe3", "space_group": "Fmmm", "share_of_atoms": 0.25, "formation_energy_eV_per_atom": -0.753, "structure_is_from": "Alexandria"}, {"formula": "SrPdGe3", "space_group": "I4mm", "share_of_atoms": 0.208, "formation_energy_eV_per_atom": -0.561, "structure_is_from": "the Materials Project"}, {"formula": "Pd2In3", "space_group": "P-3m1", "share_of_atoms": 0.167, "formation_energy_eV_per_atom": -0.556, "structure_is_from": "the Materials Project"}], "energy_above_that_mixture_meV_per_atom": 34}, "notes_on_the_results": {"notes": ["The formation energy is relative to fcc Sr (ferromagnetic in r²SCAN, unlike the real metal; the moments lower that metal by about 8 meV per Sr atom), fcc Pd (ferromagnetic in r²SCAN, unlike the real metal; the moments lower that metal by about 10 meV per Pd atom), tetragonal In and diamond Ge.", "No lower state came from starting with parallel or opposed spins."]}, "run_times": {"relaxation_and_ground_state": ["The learned potential PET-MAD, first guess at the structure, which DFT may not use (10 atoms): 14 s on 4 vCPUs (AMD EPYC).", "r²SCAN single point, 10 runs: from 7 s (10 atoms, 144 k-points, light settings) to 22 s (20 atoms, 72 k-points, spin-polarised, light settings) on 4 vCPUs (AMD EPYC), summing to 2.5 min.", "r²SCAN single point (20 atoms, 72 k-points, spin-polarised, light settings): 14 s on 16 vCPUs (AMD EPYC).", "r²SCAN relaxation (10 atoms, 196 k-points, 4 steps): 10 s on 16 vCPUs (AMD EPYC).", "r²SCAN single point with band energies (10 atoms, 256 k-points, bands at 121 k-points): 15 s on 16 vCPUs (AMD EPYC).", "Together these used 21 vCPU-minutes."]}}